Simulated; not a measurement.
{"material": "VPd₃ on 3C-SiC(001)", "family": "contacts to silicon carbide", "design": {"semiconductor": "3C-SiC", "face": "(001)", "contact": "VPd3"}, "name": "VPd₃ on 3C-SiC(001)", "semiconductor": "3C-SiC", "semiconductor_face": "(001)", "contact": "VPd3", "contact_structure": "relaxed from COD 2311010", "contact_space_group": "I4/mmm", "spin": "none, so any magnetic order is left out", "terminating_element": null, "segregated_element": null, "method": "Periodic cells of alternating semiconductor and contact, each with two interfaces and its own orientation of the contact, which takes the strain. The learned potential PET-MAD chose each cell's endings and arrangement. Our DFT code then relaxed all but the semiconductor's middle in r²SCAN (PAW, 480 eV). A barrier joins r²SCAN's Fermi level to the bulk's HSE06 band edges through the electrostatic potential in that middle, with spin–orbit coupling in the valence edge. It and the interface energy are means of the cell's two interfaces. The interface energy is against the bulk semiconductor and the strained contact, whose strain energy is the learned potential's, at the chemical potentials given, which are in the middle of any range that is left free, and against the pure element for any added atoms. That with no reservoir has each cell at the potentials that favour it least, of those that the two crystals allow. A relaxation has settled once its forces are under 0.12 eV/Å and the next step promises under 0.03 eV, or once they are under 0.35 eV/Å and two steps have gained under 0.03 eV.", "check_against_measurements": {"summary": "This method failed its comparison with measurements on such contacts. Against 8 published barriers of cleanly laid or reacted contacts on bare 6H-SiC, it was 0.39 eV off (root mean square), and 0.18 eV too high on average. Seven more, on oxygen-covered 3C-SiC, were 0.71 eV too low. Over all 15, the difference between two contacts was 0.51 eV off, which is worse than the 0.41 eV of predicting none, and had the right sign in only 12 of 23 pairs that differ by 0.2 eV or more. Most compounds, and interface energies, are unchecked. The calculated gaps are 0.11 to 0.14 eV under the measured ones in Hara's thesis (Kyoto University). So these values are this method's, and aren't known to be a real contact's.", "properties": {}}, "notes": ["with one cell, the barrier is that of the arrangement found, and another search could give a different one", "every interface is clean and at 0 K; the search lets the outer 3 to 4 Å of each crystal mix, which for a reactive metal can take up most or all of the contact, as that may be only 11 Å thick", "the search is short and can miss the lowest arrangement, and the barriers have no image lowering or band bending", "the k-mesh is shifted to leave out the zone's centre, so states at a band's very edge aren't sampled; a negative barrier means that the Fermi level lies in the band, and its size is rough", "VASP supplied the band edges' small steps from the k-mesh to the true extrema, and the spin–orbit shift"], "electron_barrier_eV": 0.74, "hole_barrier_eV": 1.48, "hse06_band_gap_eV": 2.22, "interface_energy_J_per_m2": 1.09, "interface_energy_with_no_reservoir_J_per_m2": 1.57, "values_are": "means over the cells", "cells_without_a_result": 0, "barrier_standard_error_eV": 0.27, "barrier_standard_error_is": "from the 0.27 eV by which such a contact's cells usually scatter", "chemical_potentials_against_the_elements_eV": {"Si": -0.36, "C": -0.36, "V": -0.49, "Pd": -0.16}, "cells": [{"contact_face": "(001)", "contact_strains_percent": [1.4, 1.4], "area_angstrom2": 75.8, "formula": "C72Pd55Si80V15", "electron_barrier_eV": 0.74, "hole_barrier_eV": 1.48, "interface_energy_J_per_m2": 1.09, "k_mesh": [4, 4, 1], "largest_force_eV_per_angstrom": 0.092, "relaxation_settled": true, "thickest_mixed_layer_angstrom": 0.0, "contact_atoms": 70, "contact_atoms_over_3.6_angstrom_from_the_semiconductors": 50, "structure_from_the_learned_potential": {"lattice_angstrom": [[6.157, 6.157, 0.0], [-6.157, 6.157, 0.0], [-0.418, -3.978, 35.11]], "species": ["V", "V", "V", "V", "V", "Pd", "Pd", "Pd", "Pd", "Pd", "Pd", "Pd", "Pd", "Pd", "Pd", "Pd", "Pd", "Pd", "Pd", "Pd", "Si", "Si", "Si", "Si", "Si", "Si", "Si", "Si", "C", "C", "C", "C", "C", "C", "C", "C", "Si", "Si", "Si", "Si", "Si", "Si", "Si", "Si", "C", "C", "C", "C", "C", "C", "C", "C", "Si", "Si", "Si", "Si", "Si", "Si", "Si", "Si", "C", "C", "C", "C", "C", "C", "C", "C", "Si", "Si", "Si", "Si", "Si", "Si", "Si", "Si", "C", "C", "C", "C", "C", "C", "C", "C", "Si", "Si", "Si", "Si", "Si", "Si", "Si", "Si", "C", "C", "C", "C", "C", "C", "C", "C", "Si", "Si", "Si", "Si", "Si", "Si", "Si", "Si", "C", "C", "C", "C", "C", "C", "C", "C", "Si", "Si", "Si", "Si", "Si", "Si", "Si", "Si", "C", "C", "C", "C", "C", "C", "C", "C", "Si", "Si", "Si", "Si", "Si", "Si", "Si", "Si", "C", "C", "C", "C", "C", "C", "C", "C", "Si", "Si", "Si", "Si", "Si", "Si", "Si", "Si", "C", "C", "C", "C", "C", "C", "C", "C", "Si", "Si", "Si", "Si", "Si", "Si", "Si", "Si", "Pd", "Pd", "Pd", "Pd", "Pd", "Pd", "Pd", "Pd", "Pd", "Pd", "Pd", "Pd", "Pd", "Pd", "Pd", "V", "V", "V", "V", "V", "Pd", "Pd", "Pd", "Pd", "Pd", "Pd", "Pd", "Pd", "Pd", "Pd", "V", "V", "V", "V", "V", "Pd", "Pd", "Pd", "Pd", "Pd", "Pd", "Pd", "Pd", "Pd", "Pd", "Pd", "Pd", "Pd", "Pd", "Pd"], "cartesian_positions_angstrom": [[-1.506, 10.71, -14.354], [0.974, 5.738, -14.327], [2.179, 9.514, -14.326], [-0.314, 2.118, -14.309], [-2.709, 7.014, -14.309], [3.436, 6.922, -14.271], [-0.291, 8.368, -14.245], [-1.518, 4.512, -14.249], [-5.108, 5.652, -14.244], [2.143, 3.453, -14.224], [-4.577, 7.621, -12.528], [1.609, 7.629, -12.506], [-0.933, 6.451, -12.465], [5.334, 6.415, -12.446], [-2.084, 2.633, -12.35], [-2.203, 8.801, -12.317], [0.286, 4.063, -12.207], [0.239, 10.107, -12.189], [-3.297, 5.062, -12.193], [2.912, 5.168, -12.173], [-1.523, 4.615, -10.51], [-1.521, 10.782, -10.459], [1.572, 4.616, -10.332], [1.516, 10.78, -10.331], [-1.212, 7.711, -10.333], [-1.213, 1.536, -10.328], [1.205, 1.548, -10.27], [1.18, 7.706, -10.256], [-1.541, 6.136, -9.302], [-1.534, 3.109, -9.295], [4.618, 6.145, -9.278], [-1.537, 9.268, -9.276], [-4.637, 6.15, -9.244], [1.526, 6.148, -9.241], [1.557, 3.093, -9.241], [1.551, 9.254, -9.235], [-3.07, 6.156, -8.2], [3.086, 6.16, -8.189], [-3.058, 3.082, -8.188], [-3.06, 9.235, -8.181], [-0.005, 3.105, -8.166], [-0.021, 6.142, -8.162], [-0.006, 9.26, -8.155], [6.139, 6.148, -8.151], [-3.072, 7.692, -7.096], [3.086, 7.698, -7.095], [-3.073, 4.622, -7.093], [3.082, 4.62, -7.089], [-0.008, 7.7, -7.089], [-0.008, 1.55, -7.087], [-0.007, 4.623, -7.064], [-0.005, 10.782, -7.058], [1.542, 7.698, -6.0], [-4.616, 7.698, -5.999], [-1.542, 7.696, -5.99], [4.616, 7.7, -5.989], [1.543, 4.62, -5.99], [-4.612, 4.62, -5.99], [-1.545, 4.62, -5.984], [4.611, 4.62, -5.981], [-1.542, 3.08, -4.898], [-1.541, 6.16, -4.898], [-4.616, 6.161, -4.903], [1.541, 3.079, -4.903], [1.54, 6.161, -4.903], [1.541, 9.235, -4.904], [-1.542, 9.235, -4.898], [4.616, 6.161, -4.898], [0.0, 0.0, -3.81], [0.0, 3.079, -3.81], [-3.079, 3.079, -3.81], [-3.079, 6.157, -3.81], [3.079, 3.079, -3.81], [3.079, 6.157, -3.81], [0.0, 6.157, -3.81], [0.0, 9.236, -3.81], [0.0, 1.539, -2.721], [0.0, 4.618, -2.721], [-3.079, 4.618, -2.721], [-3.079, 7.696, -2.721], [3.079, 4.618, -2.721], [3.079, 7.696, -2.721], [0.0, 7.696, -2.721], [0.0, 10.775, -2.721], [1.539, 10.775, -1.633], [1.539, 1.539, -1.633], [4.618, 7.696, -1.633], [-1.539, 4.618, -1.633], [-1.539, 7.696, -1.633], [4.618, 4.618, -1.633], [1.539, 4.618, -1.633], [1.539, 7.696, -1.633], [-4.618, 6.157, -0.544], [1.539, 3.079, -0.544], [-1.539, 3.079, -0.544], [-1.539, 6.157, -0.544], [-1.539, 9.236, -0.544], [4.618, 6.157, -0.544], [1.539, 6.157, -0.544], [1.539, 9.236, -0.544], [-3.079, 3.079, 0.544], [-3.079, 6.157, 0.544], [0.0, 0.0, 0.544], [0.0, 3.079, 0.544], [0.0, 6.157, 0.544], [0.0, 9.236, 0.544], [3.079, 3.079, 0.544], [3.079, 6.157, 0.544], [-3.079, 4.618, 1.633], [-3.079, 7.696, 1.633], [0.0, 1.539, 1.633], [0.0, 4.618, 1.633], [0.0, 7.696, 1.633], [0.0, 10.775, 1.633], [3.079, 4.618, 1.633], [3.079, 7.696, 1.633], [4.618, 7.696, 2.721], [-1.539, 4.618, 2.721], [-4.618, 4.618, 2.721], [1.539, 1.539, 2.721], [1.539, 4.618, 2.721], [1.539, 7.696, 2.721], [-1.539, 7.696, 2.721], [4.618, 4.618, 2.721], [-1.539, 3.079, 3.81], [-1.539, 6.157, 3.81], [-4.618, 6.157, 3.81], [1.539, 3.079, 3.81], [1.539, 6.157, 3.81], [1.539, 9.236, 3.81], [-1.539, 9.236, 3.81], [4.618, 6.157, 3.81], [0.0, -0.004, 4.907], [0.001, 3.078, 4.9], [-3.078, 3.082, 4.893], [-3.078, 6.153, 4.9], [3.079, 3.082, 4.895], [3.079, 6.149, 4.9], [0.0, 6.154, 4.907], [-0.001, 9.236, 4.9], [3.08, 7.698, 5.969], [-3.078, 7.701, 5.975], [-3.079, 4.613, 5.998], [0.006, 1.543, 5.997], [-0.001, 7.702, 5.998], [3.079, 4.61, 6.003], [-0.001, 4.608, 6.004], [-0.007, 10.766, 6.004], [-1.553, 1.552, 7.063], [1.56, 7.7, 7.067], [-1.559, 7.715, 7.074], [-4.596, 7.699, 7.078], [1.536, 10.755, 7.09], [-1.538, 4.608, 7.1], [1.539, 4.595, 7.099], [-1.543, 10.763, 7.11], [1.552, 6.142, 8.146], [-1.552, 6.166, 8.152], [-4.606, 6.136, 8.152], [4.605, 6.172, 8.155], [-1.556, 3.074, 8.19], [1.564, 9.231, 8.186], [1.562, 3.07, 8.206], [-1.564, 9.234, 8.213], [0.006, 6.511, 9.167], [0.006, 0.326, 9.178], [-0.008, 2.739, 9.239], [0.011, 8.898, 9.244], [3.078, 6.175, 9.243], [-3.083, 6.124, 9.242], [3.079, 9.216, 9.368], [-3.086, 9.216, 9.419], [-2.539, 4.779, 11.081], [3.517, 4.831, 11.102], [2.408, 7.458, 11.092], [-3.639, 7.411, 11.112], [1.099, 9.898, 11.234], [1.087, 3.62, 11.265], [-1.286, 2.361, 11.36], [-1.249, 8.623, 11.377], [-0.071, 6.083, 11.415], [6.07, 6.113, 11.435], [-4.253, 5.562, 13.135], [4.105, 6.648, 13.157], [0.669, 7.978, 13.157], [2.972, 3.054, 13.161], [-0.783, 4.263, 13.183], [-0.692, 10.404, 13.215], [0.571, 1.848, 13.221], [1.813, 5.514, 13.24], [-1.964, 6.719, 13.246], [3.002, 9.198, 13.263], [2.39, 7.345, 15.148], [1.139, 3.66, 15.09], [6.09, 6.118, 15.054], [-1.285, 8.576, 15.068], [-2.537, 4.893, 15.144], [-1.321, 2.399, 15.087], [3.624, 4.864, 15.129], [-3.766, 7.366, 15.125], [1.17, 9.834, 15.085], [-0.069, 6.122, 15.08], [-4.401, 5.494, 17.011], [0.541, 7.977, 17.009], [-0.688, 4.263, 17.013], [4.249, 6.727, 17.01], [3.003, 3.04, 17.012], [3.006, 9.208, 17.026], [1.769, 5.474, 17.011], [0.513, 1.82, 17.003], [-0.668, 10.416, 17.008], [-1.899, 6.754, 17.006], [1.159, 9.816, 18.973], [-0.066, 6.114, 18.883], [-1.299, 2.437, 18.954], [3.618, 4.863, 18.921], [-3.773, 7.346, 18.872], [-2.556, 4.9, 18.927], [2.412, 7.341, 18.891], [1.152, 3.649, 18.946], [6.068, 6.119, 18.903], [-1.277, 8.572, 18.934]]}, "structure_relaxed_in_r2scan": {"lattice_angstrom": [[6.157, 6.157, 0.0], [-6.157, 6.157, 0.0], [-0.442, -3.96, 35.045]], "species": ["V", "V", "V", "V", "V", "Pd", "Pd", "Pd", "Pd", "Pd", "Pd", "Pd", "Pd", "Pd", "Pd", "Pd", "Pd", "Pd", "Pd", "Pd", "Si", "Si", "Si", "Si", "Si", "Si", "Si", "Si", "C", "C", "C", "C", "C", "C", "C", "C", "Si", "Si", "Si", "Si", "Si", "Si", "Si", "Si", "C", "C", "C", "C", "C", "C", "C", "C", "Si", "Si", "Si", "Si", "Si", "Si", "Si", "Si", "C", "C", "C", "C", "C", "C", "C", "C", "Si", "Si", "Si", "Si", "Si", "Si", "Si", "Si", "C", "C", "C", "C", "C", "C", "C", "C", "Si", "Si", "Si", "Si", "Si", "Si", "Si", "Si", "C", "C", "C", "C", "C", "C", "C", "C", "Si", "Si", "Si", "Si", "Si", "Si", "Si", "Si", "C", "C", "C", "C", "C", "C", "C", "C", "Si", "Si", "Si", "Si", "Si", "Si", "Si", "Si", "C", "C", "C", "C", "C", "C", "C", "C", "Si", "Si", "Si", "Si", "Si", "Si", "Si", "Si", "C", "C", "C", "C", "C", "C", "C", "C", "Si", "Si", "Si", "Si", "Si", "Si", "Si", "Si", "C", "C", "C", "C", "C", "C", "C", "C", "Si", "Si", "Si", "Si", "Si", "Si", "Si", "Si", "Pd", "Pd", "Pd", "Pd", "Pd", "Pd", "Pd", "Pd", "Pd", "Pd", "Pd", "Pd", "Pd", "Pd", "Pd", "V", "V", "V", "V", "V", "Pd", "Pd", "Pd", "Pd", "Pd", "Pd", "Pd", "Pd", "Pd", "Pd", "V", "V", "V", "V", "V", "Pd", "Pd", "Pd", "Pd", "Pd", "Pd", "Pd", "Pd", "Pd", "Pd", "Pd", "Pd", "Pd", "Pd", "Pd"], "cartesian_positions_angstrom": [[-1.48, 10.686, -14.315], [0.966, 5.739, -14.289], [2.207, 9.478, -14.288], [-0.287, 2.081, -14.272], [-2.68, 6.994, -14.257], [3.468, 6.898, -14.222], [-0.269, 8.343, -14.206], [-1.504, 4.498, -14.242], [-5.101, 5.613, -14.219], [2.153, 3.442, -14.207], [-4.567, 7.599, -12.534], [1.637, 7.613, -12.477], [-0.893, 6.415, -12.421], [5.362, 6.393, -12.39], [-2.06, 2.631, -12.354], [-2.19, 8.766, -12.336], [0.305, 4.03, -12.2], [0.237, 10.077, -12.155], [-3.289, 5.048, -12.205], [2.93, 5.131, -12.191], [-1.546, 4.625, -10.503], [-1.554, 10.778, -10.444], [1.591, 4.631, -10.326], [1.549, 10.772, -10.329], [-1.233, 7.712, -10.315], [-1.236, 1.535, -10.318], [1.233, 1.546, -10.266], [1.164, 7.721, -10.231], [-1.55, 6.135, -9.288], [-1.535, 3.118, -9.294], [4.611, 6.141, -9.275], [-1.54, 9.275, -9.259], [-4.64, 6.144, -9.246], [1.523, 6.152, -9.233], [1.555, 3.099, -9.243], [1.544, 9.262, -9.216], [-3.075, 6.154, -8.196], [3.077, 6.161, -8.184], [-3.062, 3.082, -8.183], [-3.064, 9.234, -8.175], [-0.006, 3.108, -8.169], [-0.026, 6.144, -8.159], [-0.011, 9.265, -8.145], [6.138, 6.148, -8.155], [-3.075, 7.692, -7.094], [3.085, 7.699, -7.092], [-3.075, 4.621, -7.088], [3.079, 4.621, -7.084], [-0.011, 7.701, -7.085], [-0.008, 1.55, -7.092], [-0.006, 4.621, -7.062], [-0.007, 10.786, -7.053], [1.539, 7.699, -5.999], [-4.617, 7.698, -6.0], [-1.544, 7.696, -5.99], [4.616, 7.7, -5.992], [1.543, 4.621, -5.989], [-4.611, 4.621, -5.989], [-1.547, 4.62, -5.985], [4.608, 4.622, -5.981], [-1.542, 3.08, -4.898], [-1.541, 6.159, -4.897], [-4.617, 6.161, -4.902], [1.54, 3.078, -4.903], [1.54, 6.161, -4.902], [1.54, 9.236, -4.903], [-1.543, 9.236, -4.898], [4.616, 6.162, -4.898], [0.0, 0.0, -3.81], [0.0, 3.079, -3.81], [-3.079, 3.079, -3.81], [-3.079, 6.157, -3.81], [3.079, 3.079, -3.81], [3.079, 6.157, -3.81], [0.0, 6.157, -3.81], [0.0, 9.236, -3.81], [0.0, 1.539, -2.721], [0.0, 4.618, -2.721], [-3.079, 4.618, -2.721], [-3.079, 7.696, -2.721], [3.079, 4.618, -2.721], [3.079, 7.696, -2.721], [0.0, 7.696, -2.721], [0.0, 10.775, -2.721], [1.539, 10.775, -1.633], [1.539, 1.539, -1.633], [4.618, 7.696, -1.633], [-1.539, 4.618, -1.633], [-1.539, 7.696, -1.633], [4.618, 4.618, -1.633], [1.539, 4.618, -1.633], [1.539, 7.696, -1.633], [-4.618, 6.157, -0.544], [1.539, 3.079, -0.544], [-1.539, 3.079, -0.544], [-1.539, 6.157, -0.544], [-1.539, 9.236, -0.544], [4.618, 6.157, -0.544], [1.539, 6.157, -0.544], [1.539, 9.236, -0.544], [-3.079, 3.079, 0.544], [-3.079, 6.157, 0.544], [0.0, 0.0, 0.544], [0.0, 3.079, 0.544], [0.0, 6.157, 0.544], [0.0, 9.236, 0.544], [3.079, 3.079, 0.544], [3.079, 6.157, 0.544], [-3.079, 4.618, 1.633], [-3.079, 7.696, 1.633], [0.0, 1.539, 1.633], [0.0, 4.618, 1.633], [0.0, 7.696, 1.633], [0.0, 10.775, 1.633], [3.079, 4.618, 1.633], [3.079, 7.696, 1.633], [4.618, 7.696, 2.721], [-1.539, 4.618, 2.721], [-4.618, 4.618, 2.721], [1.539, 1.539, 2.721], [1.539, 4.618, 2.721], [1.539, 7.696, 2.721], [-1.539, 7.696, 2.721], [4.618, 4.618, 2.721], [-1.539, 3.079, 3.81], [-1.539, 6.157, 3.81], [-4.618, 6.157, 3.81], [1.539, 3.079, 3.81], [1.539, 6.157, 3.81], [1.539, 9.236, 3.81], [-1.539, 9.236, 3.81], [4.618, 6.157, 3.81], [0.0, -0.0, 4.909], [0.002, 3.079, 4.903], [-3.077, 3.087, 4.894], [-3.078, 6.152, 4.9], [3.08, 3.085, 4.897], [3.08, 6.151, 4.9], [0.0, 6.157, 4.908], [-0.002, 9.239, 4.902], [3.087, 7.702, 5.966], [-3.077, 7.701, 5.974], [-3.078, 4.616, 5.996], [0.009, 1.545, 6.003], [0.003, 7.706, 5.996], [3.079, 4.614, 5.999], [0.001, 4.611, 6.002], [-0.007, 10.772, 6.004], [-1.55, 1.558, 7.068], [1.566, 7.706, 7.059], [-1.554, 7.721, 7.072], [-4.59, 7.701, 7.082], [1.535, 10.759, 7.087], [-1.537, 4.618, 7.096], [1.54, 4.6, 7.095], [-1.545, 10.77, 7.108], [1.564, 6.151, 8.129], [-1.547, 6.172, 8.147], [-4.599, 6.14, 8.156], [4.601, 6.178, 8.159], [-1.557, 3.084, 8.188], [1.576, 9.235, 8.173], [1.576, 3.073, 8.207], [-1.563, 9.245, 8.201], [0.022, 6.529, 9.145], [0.004, 0.305, 9.179], [-0.006, 2.772, 9.233], [0.014, 8.928, 9.231], [3.073, 6.147, 9.244], [-3.069, 6.106, 9.241], [3.08, 9.249, 9.359], [-3.074, 9.244, 9.417], [-2.561, 4.77, 11.108], [3.512, 4.831, 11.123], [2.388, 7.464, 11.07], [-3.661, 7.396, 11.114], [1.074, 9.89, 11.254], [1.094, 3.602, 11.273], [-1.299, 2.34, 11.313], [-1.275, 8.595, 11.342], [-0.077, 6.066, 11.394], [6.063, 6.112, 11.451], [-4.252, 5.557, 13.127], [4.077, 6.648, 13.14], [0.657, 7.966, 13.128], [2.965, 3.043, 13.163], [-0.793, 4.238, 13.143], [-0.696, 10.384, 13.175], [0.541, 1.833, 13.194], [1.791, 5.493, 13.209], [-1.951, 6.738, 13.211], [2.992, 9.184, 13.236], [2.377, 7.338, 15.12], [1.124, 3.654, 15.063], [6.078, 6.111, 15.018], [-1.289, 8.567, 15.039], [-2.539, 4.879, 15.111], [-1.326, 2.386, 15.058], [3.616, 4.858, 15.104], [-3.774, 7.358, 15.103], [1.162, 9.83, 15.051], [-0.078, 6.112, 15.03], [-4.408, 5.497, 16.986], [0.55, 7.967, 16.988], [-0.702, 4.27, 16.984], [4.238, 6.715, 16.98], [2.999, 3.028, 16.988], [2.997, 9.204, 16.998], [1.755, 5.463, 16.985], [0.509, 1.816, 16.982], [-0.67, 10.407, 16.983], [-1.901, 6.741, 16.979], [1.154, 9.809, 18.959], [-0.076, 6.104, 18.86], [-1.306, 2.439, 18.93], [3.609, 4.852, 18.898], [-3.771, 7.35, 18.853], [-2.567, 4.894, 18.91], [2.401, 7.335, 18.861], [1.149, 3.642, 18.945], [6.061, 6.114, 18.876], [-1.278, 8.568, 18.913]]}}], "notes_on_the_results": {"notes": ["the search could add or remove atoms at the chemical potentials given, as if from a reservoir, and the interface energy includes what that gained; had the two crystals been their only source, with pure elements left over, the same cells would give 1.57 J/m², or less if those elements reacted in turn"]}, "run_times": ["structure search with the learned potential PET-MAD, 3 runs (222 to 227 atoms): 916 to 1,413 s each on 16 vCPUs (AMD EPYC).", "r²SCAN relaxation in our DFT code (222 atoms): 196 s on 16 vCPUs (AMD EPYC).", "r²SCAN single point in our DFT code (222 atoms): 2,040 s on 16 vCPUs (AMD EPYC)."]}